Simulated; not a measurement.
{"series": "insertion in a surface bond, as the strain changes (reaction: SiCl₂(g) + Cl* → SiCl₃*; crystal: Si; face: (001)-2×1; cover of the other sites: Cl; at a surface Si atom)", "what_changes": "the strain", "about": "These values are gathered from the members' own records, and the series may have further members that aren't given here. A pair of members is compared in the methods that have both. The methods disagree on it if two put it in opposite orders, each by more than any stated margin, and it's otherwise too close to tell if one is within that margin. Signs are counted likewise. A percentage is null where the mean size is within the margin. Agreement between methods doesn't show that they're right.", "quantities": [{"quantity": "the barrier from the lowest earlier minimum on the surface to the saddle, in eV", "methods_and_checks": ["Plane-wave PAW DFT on slabs in the DFT code, with no zero-point terms. A learned potential proposed the structures, r²SCAN+rVV10 converged them, and any other method is a single point on those. This sort of step hasn't been checked against measurements. Where 17 of our saddles' energies from the gas were set against experiments, mostly for small molecules on silicon and metals, r²SCAN+rVV10 was off by 0.38 eV on average (70% of their mean size), and too low in 16. On the same structures the error was 0.30 eV (55%) in rev-vdW-DF2, 0.28 eV (51%) in RPBE. RPBE has no dispersion term, so can put a state that dispersion binds, as it does a large adsorbed molecule, far too high. The methods' agreement is therefore also counted without it. A value “on a cluster” is a hybrid's on the slab, corrected to the named method on a cluster that is cut from it, and so isn't independent of that hybrid's."], "members": [{"member": "strained by −3.0% in its plane", "r²SCAN+rVV10": 0.4, "CCSD(T) on a cluster": 0.64, "HSE06-D3(BJ)": 0.43, "rev-vdW-DF2": 0.47, "RPBE": 0.98, "ωB97M-V": 0.64}, {"member": "strained by −1.5% in its plane", "r²SCAN+rVV10": 0.35, "CCSD(T) on a cluster": 0.59, "HSE06-D3(BJ)": 0.38, "rev-vdW-DF2": 0.41, "RPBE": 0.9, "ωB97M-V": 0.58}, {"member": "none", "r²SCAN+rVV10": 0.31, "CCSD(T) on a cluster": 0.54, "HSE06-D3(BJ)": 0.33, "rev-vdW-DF2": 0.37, "RPBE": 0.85, "ωB97M-V": 0.53}, {"member": "strained by +1.5% in its plane", "r²SCAN+rVV10": 0.28, "CCSD(T) on a cluster": 0.51, "HSE06-D3(BJ)": 0.3, "rev-vdW-DF2": 0.33, "RPBE": 0.78, "ωB97M-V": 0.49}, {"member": "strained by +3.0% in its plane", "r²SCAN+rVV10": 0.26, "CCSD(T) on a cluster": 0.48, "HSE06-D3(BJ)": 0.27, "rev-vdW-DF2": 0.3, "RPBE": 0.74, "ωB97M-V": 0.46}], "agreement": {"margin": 0.03, "all methods but CCSD(T) on a cluster and RPBE": {"on_each_member's_sign": {"agree": 5, "disagree": 0}, "on_each_pair's_order": {"agree": 8, "disagree": 0, "too_close_to_tell": 2}}, "all methods": {"on_each_member's_sign": {"agree": 5, "disagree": 0}, "on_each_pair's_order": {"agree": 8, "disagree": 0, "too_close_to_tell": 2}}, "HSE06-D3(BJ) against r²SCAN+rVV10": {"on_each_member's_sign": {"agree": 5, "disagree": 0}, "on_each_pair's_order": {"agree": 8, "disagree": 0, "too_close_to_tell": 2}, "mean_difference": 0.022, "mean_absolute_difference_as_percent_of_the_mean_size": 6.9, "mean_absolute_difference_in_changes_between_members_as_percent_of_their_mean_size": 14.3}, "rev-vdW-DF2 against r²SCAN+rVV10": {"on_each_member's_sign": {"agree": 5, "disagree": 0}, "on_each_pair's_order": {"agree": 8, "disagree": 0, "too_close_to_tell": 2}, "mean_difference": 0.056, "mean_absolute_difference_as_percent_of_the_mean_size": 17.5, "mean_absolute_difference_in_changes_between_members_as_percent_of_their_mean_size": 20.0}, "ωB97M-V against r²SCAN+rVV10": {"on_each_member's_sign": {"agree": 5, "disagree": 0}, "on_each_pair's_order": {"agree": 8, "disagree": 0, "too_close_to_tell": 2}, "mean_difference": 0.22, "mean_absolute_difference_as_percent_of_the_mean_size": 68.8, "mean_absolute_difference_in_changes_between_members_as_percent_of_their_mean_size": 28.6}, "CCSD(T) on a cluster against r²SCAN+rVV10": {"on_each_member's_sign": {"agree": 5, "disagree": 0}, "on_each_pair's_order": {"agree": 8, "disagree": 0, "too_close_to_tell": 2}, "mean_difference": 0.232, "mean_absolute_difference_as_percent_of_the_mean_size": 72.5, "mean_absolute_difference_in_changes_between_members_as_percent_of_their_mean_size": 14.3}, "RPBE against r²SCAN+rVV10": {"on_each_member's_sign": {"agree": 5, "disagree": 0}, "on_each_pair's_order": {"agree": 8, "disagree": 0, "too_close_to_tell": 2}, "mean_difference": 0.53, "mean_absolute_difference_as_percent_of_the_mean_size": 165.6, "mean_absolute_difference_in_changes_between_members_as_percent_of_their_mean_size": 71.4}}}, {"quantity": "the largest rise on the whole way from the reactants to the products, any desorption included, in eV", "methods_and_checks": ["Plane-wave PAW DFT on slabs in the DFT code, with no zero-point terms. A learned potential proposed the structures, r²SCAN+rVV10 converged them, and any other method is a single point on those. This sort of step hasn't been checked against measurements. Where 17 of our saddles' energies from the gas were set against experiments, mostly for small molecules on silicon and metals, r²SCAN+rVV10 was off by 0.38 eV on average (70% of their mean size), and too low in 16. On the same structures the error was 0.30 eV (55%) in rev-vdW-DF2, 0.28 eV (51%) in RPBE. RPBE has no dispersion term, so can put a state that dispersion binds, as it does a large adsorbed molecule, far too high. The methods' agreement is therefore also counted without it. A value “on a cluster” is a hybrid's on the slab, corrected to the named method on a cluster that is cut from it, and so isn't independent of that hybrid's."], "members": [{"member": "strained by −3.0% in its plane", "r²SCAN+rVV10": 0.4, "CCSD(T) on a cluster": 0.64, "HSE06-D3(BJ)": 0.43, "rev-vdW-DF2": 0.47, "RPBE": 1.12, "ωB97M-V": 0.64}, {"member": "strained by −1.5% in its plane", "r²SCAN+rVV10": 0.35, "CCSD(T) on a cluster": 0.59, "HSE06-D3(BJ)": 0.38, "rev-vdW-DF2": 0.41, "RPBE": 1.06, "ωB97M-V": 0.58}, {"member": "none", "r²SCAN+rVV10": 0.31, "CCSD(T) on a cluster": 0.54, "HSE06-D3(BJ)": 0.33, "rev-vdW-DF2": 0.37, "RPBE": 1.0, "ωB97M-V": 0.53}, {"member": "strained by +1.5% in its plane", "r²SCAN+rVV10": 0.28, "CCSD(T) on a cluster": 0.51, "HSE06-D3(BJ)": 0.3, "rev-vdW-DF2": 0.33, "RPBE": 0.94, "ωB97M-V": 0.49}, {"member": "strained by +3.0% in its plane", "r²SCAN+rVV10": 0.26, "CCSD(T) on a cluster": 0.48, "HSE06-D3(BJ)": 0.27, "rev-vdW-DF2": 0.3, "RPBE": 0.89, "ωB97M-V": 0.46}], "agreement": {"margin": 0.03, "all methods but CCSD(T) on a cluster and RPBE": {"on_each_member's_sign": {"agree": 5, "disagree": 0}, "on_each_pair's_order": {"agree": 8, "disagree": 0, "too_close_to_tell": 2}}, "all methods": {"on_each_member's_sign": {"agree": 5, "disagree": 0}, "on_each_pair's_order": {"agree": 8, "disagree": 0, "too_close_to_tell": 2}}, "HSE06-D3(BJ) against r²SCAN+rVV10": {"on_each_member's_sign": {"agree": 5, "disagree": 0}, "on_each_pair's_order": {"agree": 8, "disagree": 0, "too_close_to_tell": 2}, "mean_difference": 0.022, "mean_absolute_difference_as_percent_of_the_mean_size": 6.9, "mean_absolute_difference_in_changes_between_members_as_percent_of_their_mean_size": 14.3}, "rev-vdW-DF2 against r²SCAN+rVV10": {"on_each_member's_sign": {"agree": 5, "disagree": 0}, "on_each_pair's_order": {"agree": 8, "disagree": 0, "too_close_to_tell": 2}, "mean_difference": 0.056, "mean_absolute_difference_as_percent_of_the_mean_size": 17.5, "mean_absolute_difference_in_changes_between_members_as_percent_of_their_mean_size": 20.0}, "ωB97M-V against r²SCAN+rVV10": {"on_each_member's_sign": {"agree": 5, "disagree": 0}, "on_each_pair's_order": {"agree": 8, "disagree": 0, "too_close_to_tell": 2}, "mean_difference": 0.22, "mean_absolute_difference_as_percent_of_the_mean_size": 68.8, "mean_absolute_difference_in_changes_between_members_as_percent_of_their_mean_size": 28.6}, "CCSD(T) on a cluster against r²SCAN+rVV10": {"on_each_member's_sign": {"agree": 5, "disagree": 0}, "on_each_pair's_order": {"agree": 8, "disagree": 0, "too_close_to_tell": 2}, "mean_difference": 0.232, "mean_absolute_difference_as_percent_of_the_mean_size": 72.5, "mean_absolute_difference_in_changes_between_members_as_percent_of_their_mean_size": 14.3}, "RPBE against r²SCAN+rVV10": {"on_each_member's_sign": {"agree": 5, "disagree": 0}, "on_each_pair's_order": {"agree": 8, "disagree": 0, "too_close_to_tell": 2}, "mean_difference": 0.682, "mean_absolute_difference_as_percent_of_the_mean_size": 213.1, "mean_absolute_difference_in_changes_between_members_as_percent_of_their_mean_size": 65.7}}}, {"quantity": "the saddle's energy from the gas, in eV", "methods_and_checks": ["Plane-wave PAW DFT on slabs in the DFT code, with no zero-point terms. A learned potential proposed the structures, r²SCAN+rVV10 converged them, and any other method is a single point on those. This sort of step hasn't been checked against measurements. Where 17 of our saddles' energies from the gas were set against experiments, mostly for small molecules on silicon and metals, r²SCAN+rVV10 was off by 0.38 eV on average (70% of their mean size), and too low in 16. On the same structures the error was 0.30 eV (55%) in rev-vdW-DF2, 0.28 eV (51%) in RPBE. RPBE has no dispersion term, so can put a state that dispersion binds, as it does a large adsorbed molecule, far too high. The methods' agreement is therefore also counted without it. A value “on a cluster” is a hybrid's on the slab, corrected to the named method on a cluster that is cut from it, and so isn't independent of that hybrid's."], "members": [{"member": "strained by −3.0% in its plane", "r²SCAN+rVV10": 0.11, "CCSD(T) on a cluster": 0.34, "HSE06-D3(BJ)": 0.05, "rev-vdW-DF2": 0.2, "RPBE": 1.12, "ωB97M-V": 0.31}, {"member": "strained by −1.5% in its plane", "r²SCAN+rVV10": 0.07, "CCSD(T) on a cluster": 0.29, "HSE06-D3(BJ)": 0.0, "rev-vdW-DF2": 0.15, "RPBE": 1.06, "ωB97M-V": 0.26}, {"member": "none", "r²SCAN+rVV10": 0.03, "CCSD(T) on a cluster": 0.25, "HSE06-D3(BJ)": -0.04, "rev-vdW-DF2": 0.11, "RPBE": 1.0, "ωB97M-V": 0.21}, {"member": "strained by +1.5% in its plane", "r²SCAN+rVV10": 0.01, "CCSD(T) on a cluster": 0.22, "HSE06-D3(BJ)": -0.07, "rev-vdW-DF2": 0.08, "RPBE": 0.94, "ωB97M-V": 0.18}, {"member": "strained by +3.0% in its plane", "r²SCAN+rVV10": -0.01, "CCSD(T) on a cluster": 0.2, "HSE06-D3(BJ)": -0.09, "rev-vdW-DF2": 0.06, "RPBE": 0.89, "ωB97M-V": 0.15}], "agreement": {"margin": 0.03, "all methods but CCSD(T) on a cluster and RPBE": {"on_each_member's_sign": {"agree": 1, "disagree": 3, "too_close_to_tell": 1}, "on_each_pair's_order": {"agree": 8, "disagree": 0, "too_close_to_tell": 2}}, "all methods": {"on_each_member's_sign": {"agree": 1, "disagree": 3, "too_close_to_tell": 1}, "on_each_pair's_order": {"agree": 8, "disagree": 0, "too_close_to_tell": 2}}, "HSE06-D3(BJ) against r²SCAN+rVV10": {"on_each_member's_sign": {"agree": 1, "disagree": 0, "too_close_to_tell": 4}, "on_each_pair's_order": {"agree": 8, "disagree": 0, "too_close_to_tell": 2}, "mean_difference": -0.072, "mean_absolute_difference_as_percent_of_the_mean_size": 156.5, "mean_absolute_difference_in_changes_between_members_as_percent_of_their_mean_size": 16.7}, "rev-vdW-DF2 against r²SCAN+rVV10": {"on_each_member's_sign": {"agree": 2, "disagree": 0, "too_close_to_tell": 3}, "on_each_pair's_order": {"agree": 8, "disagree": 0, "too_close_to_tell": 2}, "mean_difference": 0.078, "mean_absolute_difference_as_percent_of_the_mean_size": 169.6, "mean_absolute_difference_in_changes_between_members_as_percent_of_their_mean_size": 16.7}, "ωB97M-V against r²SCAN+rVV10": {"on_each_member's_sign": {"agree": 2, "disagree": 0, "too_close_to_tell": 3}, "on_each_pair's_order": {"agree": 8, "disagree": 0, "too_close_to_tell": 2}, "mean_difference": 0.18, "mean_absolute_difference_as_percent_of_the_mean_size": 391.3, "mean_absolute_difference_in_changes_between_members_as_percent_of_their_mean_size": 33.3}, "CCSD(T) on a cluster against r²SCAN+rVV10": {"on_each_member's_sign": {"agree": 2, "disagree": 0, "too_close_to_tell": 3}, "on_each_pair's_order": {"agree": 8, "disagree": 0, "too_close_to_tell": 2}, "mean_difference": 0.218, "mean_absolute_difference_as_percent_of_the_mean_size": 473.9, "mean_absolute_difference_in_changes_between_members_as_percent_of_their_mean_size": 16.7}, "RPBE against r²SCAN+rVV10": {"on_each_member's_sign": {"agree": 2, "disagree": 0, "too_close_to_tell": 3}, "on_each_pair's_order": {"agree": 8, "disagree": 0, "too_close_to_tell": 2}, "mean_difference": 0.96, "mean_absolute_difference_as_percent_of_the_mean_size": 2087.0, "mean_absolute_difference_in_changes_between_members_as_percent_of_their_mean_size": 93.3}}}, {"quantity": "the adsorption energy, in eV", "methods_and_checks": ["Plane-wave PAW DFT on slabs in the DFT code, with no zero-point terms. A learned potential proposed the structures, r²SCAN+rVV10 converged them, and any other method is a single point on those. This sort of step hasn't been checked against measurements. Where 17 of our saddles' energies from the gas were set against experiments, mostly for small molecules on silicon and metals, r²SCAN+rVV10 was off by 0.38 eV on average (70% of their mean size), and too low in 16. On the same structures the error was 0.30 eV (55%) in rev-vdW-DF2, 0.28 eV (51%) in RPBE. RPBE has no dispersion term, so can put a state that dispersion binds, as it does a large adsorbed molecule, far too high. The methods' agreement is therefore also counted without it. A value “on a cluster” is a hybrid's on the slab, corrected to the named method on a cluster that is cut from it, and so isn't independent of that hybrid's."], "members": [{"member": "strained by −3.0% in its plane", "r²SCAN+rVV10": -0.29, "CCSD(T) on a cluster": -0.3, "HSE06-D3(BJ)": -0.38, "rev-vdW-DF2": -0.27, "RPBE": 0.14, "ωB97M-V": -0.32}, {"member": "strained by −1.5% in its plane", "r²SCAN+rVV10": -0.28, "CCSD(T) on a cluster": -0.3, "HSE06-D3(BJ)": -0.38, "rev-vdW-DF2": -0.26, "RPBE": 0.16, "ωB97M-V": -0.32}, {"member": "none", "r²SCAN+rVV10": -0.28, "CCSD(T) on a cluster": -0.29, "HSE06-D3(BJ)": -0.37, "rev-vdW-DF2": -0.26, "RPBE": 0.15, "ωB97M-V": -0.31}, {"member": "strained by +1.5% in its plane", "r²SCAN+rVV10": -0.28, "CCSD(T) on a cluster": -0.28, "HSE06-D3(BJ)": -0.36, "rev-vdW-DF2": -0.25, "RPBE": 0.16, "ωB97M-V": -0.31}, {"member": "strained by +3.0% in its plane", "r²SCAN+rVV10": -0.27, "CCSD(T) on a cluster": -0.28, "HSE06-D3(BJ)": -0.36, "rev-vdW-DF2": -0.25, "RPBE": 0.15, "ωB97M-V": -0.3}], "agreement": {"margin": 0.03, "all methods but CCSD(T) on a cluster and RPBE": {"on_each_member's_sign": {"agree": 5, "disagree": 0}, "on_each_pair's_order": {"agree": 0, "disagree": 0, "too_close_to_tell": 10}}, "all methods": {"on_each_member's_sign": {"agree": 0, "disagree": 5}, "on_each_pair's_order": {"agree": 0, "disagree": 0, "too_close_to_tell": 10}}, "HSE06-D3(BJ) against r²SCAN+rVV10": {"on_each_member's_sign": {"agree": 5, "disagree": 0}, "on_each_pair's_order": {"agree": 0, "disagree": 0, "too_close_to_tell": 10}, "mean_difference": -0.09, "mean_absolute_difference_as_percent_of_the_mean_size": 32.1, "mean_absolute_difference_in_changes_between_members_as_percent_of_their_mean_size": null}, "rev-vdW-DF2 against r²SCAN+rVV10": {"on_each_member's_sign": {"agree": 5, "disagree": 0}, "on_each_pair's_order": {"agree": 0, "disagree": 0, "too_close_to_tell": 10}, "mean_difference": 0.022, "mean_absolute_difference_as_percent_of_the_mean_size": 7.9, "mean_absolute_difference_in_changes_between_members_as_percent_of_their_mean_size": null}, "ωB97M-V against r²SCAN+rVV10": {"on_each_member's_sign": {"agree": 5, "disagree": 0}, "on_each_pair's_order": {"agree": 0, "disagree": 0, "too_close_to_tell": 10}, "mean_difference": -0.032, "mean_absolute_difference_as_percent_of_the_mean_size": 11.4, "mean_absolute_difference_in_changes_between_members_as_percent_of_their_mean_size": null}, "CCSD(T) on a cluster against r²SCAN+rVV10": {"on_each_member's_sign": {"agree": 5, "disagree": 0}, "on_each_pair's_order": {"agree": 0, "disagree": 0, "too_close_to_tell": 10}, "mean_difference": -0.01, "mean_absolute_difference_as_percent_of_the_mean_size": 3.6, "mean_absolute_difference_in_changes_between_members_as_percent_of_their_mean_size": null}, "RPBE against r²SCAN+rVV10": {"on_each_member's_sign": {"agree": 0, "disagree": 5}, "on_each_pair's_order": {"agree": 0, "disagree": 0, "too_close_to_tell": 10}, "mean_difference": 0.432, "mean_absolute_difference_as_percent_of_the_mean_size": 154.3, "mean_absolute_difference_in_changes_between_members_as_percent_of_their_mean_size": null}}}, {"quantity": "the reaction energy, in eV", "methods_and_checks": ["Plane-wave PAW DFT on slabs in the DFT code, with no zero-point terms. A learned potential proposed the structures, r²SCAN+rVV10 converged them, and any other method is a single point on those. This sort of step hasn't been checked against measurements. Where 17 of our saddles' energies from the gas were set against experiments, mostly for small molecules on silicon and metals, r²SCAN+rVV10 was off by 0.38 eV on average (70% of their mean size), and too low in 16. On the same structures the error was 0.30 eV (55%) in rev-vdW-DF2, 0.28 eV (51%) in RPBE. RPBE has no dispersion term, so can put a state that dispersion binds, as it does a large adsorbed molecule, far too high. The methods' agreement is therefore also counted without it. A value “on a cluster” is a hybrid's on the slab, corrected to the named method on a cluster that is cut from it, and so isn't independent of that hybrid's."], "members": [{"member": "strained by −3.0% in its plane", "r²SCAN+rVV10": -1.43, "CCSD(T) on a cluster": -1.39, "HSE06-D3(BJ)": -1.51, "rev-vdW-DF2": -1.08, "RPBE": 0.0, "ωB97M-V": -1.26}, {"member": "strained by −1.5% in its plane", "r²SCAN+rVV10": -1.56, "CCSD(T) on a cluster": -1.52, "HSE06-D3(BJ)": -1.64, "rev-vdW-DF2": -1.2, "RPBE": -0.14, "ωB97M-V": -1.39}, {"member": "none", "r²SCAN+rVV10": -1.67, "CCSD(T) on a cluster": -1.63, "HSE06-D3(BJ)": -1.75, "rev-vdW-DF2": -1.31, "RPBE": -0.27, "ωB97M-V": -1.5}, {"member": "strained by +1.5% in its plane", "r²SCAN+rVV10": -1.77, "CCSD(T) on a cluster": -1.72, "HSE06-D3(BJ)": -1.84, "rev-vdW-DF2": -1.4, "RPBE": -0.39, "ωB97M-V": -1.59}, {"member": "strained by +3.0% in its plane", "r²SCAN+rVV10": -1.84, "CCSD(T) on a cluster": -1.79, "HSE06-D3(BJ)": -1.92, "rev-vdW-DF2": -1.49, "RPBE": -0.5, "ωB97M-V": -1.67}], "agreement": {"margin": 0.03, "all methods but CCSD(T) on a cluster and RPBE": {"on_each_member's_sign": {"agree": 5, "disagree": 0}, "on_each_pair's_order": {"agree": 10, "disagree": 0}}, "all methods": {"on_each_member's_sign": {"agree": 4, "disagree": 0, "too_close_to_tell": 1}, "on_each_pair's_order": {"agree": 10, "disagree": 0}}, "HSE06-D3(BJ) against r²SCAN+rVV10": {"on_each_member's_sign": {"agree": 5, "disagree": 0}, "on_each_pair's_order": {"agree": 10, "disagree": 0}, "mean_difference": -0.078, "mean_absolute_difference_as_percent_of_the_mean_size": 4.7, "mean_absolute_difference_in_changes_between_members_as_percent_of_their_mean_size": 1.9}, "rev-vdW-DF2 against r²SCAN+rVV10": {"on_each_member's_sign": {"agree": 5, "disagree": 0}, "on_each_pair's_order": {"agree": 10, "disagree": 0}, "mean_difference": 0.358, "mean_absolute_difference_as_percent_of_the_mean_size": 21.6, "mean_absolute_difference_in_changes_between_members_as_percent_of_their_mean_size": 4.9}, "ωB97M-V against r²SCAN+rVV10": {"on_each_member's_sign": {"agree": 5, "disagree": 0}, "on_each_pair's_order": {"agree": 10, "disagree": 0}, "mean_difference": 0.172, "mean_absolute_difference_as_percent_of_the_mean_size": 10.4, "mean_absolute_difference_in_changes_between_members_as_percent_of_their_mean_size": 1.9}, "CCSD(T) on a cluster against r²SCAN+rVV10": {"on_each_member's_sign": {"agree": 5, "disagree": 0}, "on_each_pair's_order": {"agree": 10, "disagree": 0}, "mean_difference": 0.044, "mean_absolute_difference_as_percent_of_the_mean_size": 2.7, "mean_absolute_difference_in_changes_between_members_as_percent_of_their_mean_size": 2.9}, "RPBE against r²SCAN+rVV10": {"on_each_member's_sign": {"agree": 4, "disagree": 0, "too_close_to_tell": 1}, "on_each_pair's_order": {"agree": 10, "disagree": 0}, "mean_difference": 1.39, "mean_absolute_difference_as_percent_of_the_mean_size": 84.3, "mean_absolute_difference_in_changes_between_members_as_percent_of_their_mean_size": 21.4}}}]}